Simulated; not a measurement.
{"what": "Modifying a surface, as before an etch: added HBr, on bare Si(111), with adatoms and rest atoms (2×2)", "coverage": "9 HBr molecules in the cell, which is 5.9 per nm², or 3/4 for each (1×1) cell of the unreconstructed face", "series": "The coverage changes, through 1, 3, 6, 9 and 12 in the cell.", "method": "Plane-wave PAW DFT in our DFT code, with a smooth cutoff centred on 570 eV, a Γ-centred 3×3 mesh, a dipole correction, and Gaussian smearing of 0.02 eV, extrapolated to zero. Slabs and gases were relaxed in r²SCAN+rVV10. RPBE, rev-vdW-DF2 and HSE06 are single points on the r²SCAN+rVV10 structures and lattice, and of those only rev-vdW-DF2 has dispersion. The cell keeps the untreated lattice, so a modified layer can be strained. Energies have no zero-point, thermal or spin–orbit terms, and none is a barrier. Each slab's energy had a search for lower electronic states, spin-polarised ones included (a lighter one in HSE06). Each gas is the lowest of a few shapes, in each functional's own lowest spin, which needn't be the measured ground state.", "starting_surface": "H₁₂Si₇₅, over 153.5 Å². The slab was cut from the bulk crystal, with 3 bilayers, adatoms on T4 sites and an H-capped back. The lowest bilayer and its H are held. The (2×2) pattern is a model of the real face's larger 7×7 reconstruction.", "search": "Basin hopping with short anneals, on the learned potentials PET-MAD-XS and PET-MAD-S (1.6), which have no spin, tried 22,143 structures, with the added atoms on the surface, in its bonds and beneath it. From the lowest, 200 more were tried on another learned potential. The lowest structures at a neighbouring coverage (after a further search) and with other added elements were also tried here, first on a learned potential. The surface's own atoms could move, but none was added or lost. A structure didn't count if a molecule had come off (but for a hydride that hydrogen bonds hold), if two like added atoms had bonded, if one lay among the held atoms, or if it stood over 6 Å above the starting top. DFT calculated 20 of them and relaxed 16, with PET-MAD-S choosing the optimiser's steps. The lowest in this cell needn't be the real surface's form, nor one that it can reach.", "known_errors": "This kind's check against measurements passed for structures, and missed for energies and levels. In r²SCAN+rVV10, 25 bond lengths of adatoms on metals, Si and Ge were off by a mean 1.3% (0.03 Å), and the commonest site was right in all 30 layers, though for I on Ni(100) the lowest structure was a rebuilt one, and not the measured overlayer. It overbound H, O, Cl and I on metals by a mean 12% of the bond to the free atom (0.41 eV in 14 cases, against a mark of 8%), and by 28% in the four with a halogen. On those 14, rev-vdW-DF2 erred by 12% and RPBE by 5%. They take the lowest calculated coverage, which can be below the measured one. In r²SCAN+rVV10, eight changes of a work function, ionisation energy or electron affinity were off by a mean 38% (0.51 eV, against a mark of 25%), and 11 of 12 measured signs were right. The largest error was 87% (2.6 eV), for O on diamond, where the search found a rebuilt layer that the real surface needn't have. No binding energy was checked on a semiconductor. Against nine measured enthalpies of reactions among main-group gases, the bare electronic energies were off by a mean 2% (0.16 eV) in r²SCAN+rVV10, 8% in RPBE, 5% in rev-vdW-DF2 and 2% in HSE06. Against four of tungsten's fluorides, which also lack spin–orbit coupling, r²SCAN+rVV10 overbound by a mean 7% (0.9 eV). Removal energies haven't been checked against measurements, and aren't etch rates. They can jump by several eV between coverages, with how well the hole heals. Of about 1,600 whose remaining atoms another calculation also reached, a fifth were over 10% lower with the rest in its lowest known form. RPBE's removal energies can be far below the others'. In one test each on Si, TiN and HfO₂, relaxing the slabs in RPBE at its own volume raised them by 1, 5 and 19% (up to 0.65 eV), which closed under a fifth of that difference. A second search, twice as hard and from another seed, ended over 0.05 eV a cell above or below the first in 3 of 78 plain overlayers, and in 33 of 76 rebuilt layers. Those 33 differed by a median 3% of the mean reaction energy (0.04 eV), and four by over 10%. On the same structures and one k-point, VASP differed from our DFT code by a mean 0.7% in both 173 reaction energies (0.01 eV) and 100 removal energies (0.03 eV). Lower structures can still have been missed. A rebuilt layer's shift of levels depends on the structure that its search ended in, which all the methods share. In 76 such layers a second search moved it by a mean 22% (0.24 eV) in r²SCAN+rVV10, and by up to 2 eV, with a change of sign. It moved 78 plain overlayers' shifts by a mean 4%, and seven of those by 0.05 to 0.5 eV.", "lowest_structure_in_r²SCAN+rVV10": "Back bonds broken in the cell: 9. Added atoms that lie beneath a neighbour: 0. Atoms other than H, N, O, S and halogens that lie over 1.2 Å from the starting places that they best match: 3 Si (up to 2.6 Å). Still whole: 0 of the 9 HBr.", "reaction_energies_eV (negative is downhill)": [{"reaction": "HBr(g) → HBr(surface, split or whole)", "mean_from_the_starting_surface": {"r²SCAN+rVV10": -2.32, "RPBE": -1.68, "rev-vdW-DF2": -2.13, "HSE06": -2.11}, "methods_on_its_sign": "they agree", "mean_from_6_to_9_in_the_cell": {"r²SCAN+rVV10": -1.33, "RPBE": -0.7, "rev-vdW-DF2": -1.21, "HSE06": -1.04}}], "taking_off_an_atom": {"about": "The energy to take one atom of the surface into the gas, alone or with ligands from within 5 Å. PET-MAD-S ranked up to 12 unlike atoms that have enough within that reach, mostly with only their own and the nearest others, and DFT relaxed what the easiest of those left behind. That had no further search, so each value is an upper bound on its reaction's energy in this cell. A lone atom was taken from a modified site. Bonds and moves are net changes, since a like atom can drop into the hole. Only these products were tried.", "from_this_surface": [{"leaves_as": "SiHBr₂(g)", "its_unpaired_electrons_in_r²SCAN+rVV10": 1, "energy_eV": {"r²SCAN+rVV10": 3.03, "RPBE": 1.92, "rev-vdW-DF2": 3.03, "HSE06": 2.53}, "methods_on_the_sign": "they agree", "bonds_cut": {"Si–Si": 1}, "its_ligands": "It had 3 of its 3 ligands already.", "atoms_tried": 5, "largest_move_of_the_rest_Å": 0.17}, {"leaves_as": "SiBr₂(g)", "its_unpaired_electrons_in_r²SCAN+rVV10": 0, "energy_eV": {"r²SCAN+rVV10": 1.98, "RPBE": 0.7, "rev-vdW-DF2": 1.68, "HSE06": 1.34}, "methods_on_the_sign": "they agree", "bonds_cut": {"Si–Si": 1, "Si–H": 1}, "net_bonds_gained_by_the_rest": {"Si–H": 1}, "its_ligands": "It had 2 of its 2 ligands already.", "atoms_tried": 5, "largest_move_of_the_rest_Å": 2.08}, {"leaves_as": "SiBr₄(g)", "its_unpaired_electrons_in_r²SCAN+rVV10": 0, "energy_eV": {"r²SCAN+rVV10": 2.97, "RPBE": 1.4, "rev-vdW-DF2": 3.05, "HSE06": 2.15}, "methods_on_the_sign": "they agree", "bonds_cut": {"Si–Si": 1, "Si–H": 1, "Si–Br": 2}, "net_bonds_gained_by_the_rest": {"Si–H": 1}, "its_ligands": "It had 2 of its 4 ligands, and took 2 from other atoms.", "atoms_tried": 2, "largest_move_of_the_rest_Å": 2.1}], "from_the_starting_surface": [{"leaves_as": "Si(g)", "its_unpaired_electrons_in_r²SCAN+rVV10": 2, "energy_eV": {"r²SCAN+rVV10": 5.23, "RPBE": 4.85, "rev-vdW-DF2": 5.2, "HSE06": 5.11}, "methods_on_the_sign": "they agree", "bonds_cut": {"Si–Si": 4}, "atoms_tried": 5, "largest_move_of_the_rest_Å": 0.53}]}, "the_modified_layer": {"about": "All in r²SCAN+rVV10, as means over each group. For the surface's own atoms, two numbers are the values before and after the modification. Bonds are judged by distance. A back bond joins two of the starting surface's atoms, other than H and terminal groups, and counts as broken once it's 25% longer or another atom has gone into it. ICOHP (more negative for a stronger covalent bond, and not a bond energy) and the bond order ICOBI come from our DFT code's own, still provisional projection, and compare only between bonds of the same elements. Bader's charges are left out where their basins are in doubt. Löwdin's depend on the projection, and show only trends.", "added_atoms": [{"atoms": "9 Br, bonded to 1 Si", "height_over_those_Å": 1.3, "Bader_charge_e": -0.69, "Löwdin_charge_e": -0.17, "Br–Si": {"length_Å": 2.235, "ICOHP_eV": -6.23, "ICOBI": 0.91}}, {"atoms": "9 H, bonded to 1 Si", "height_over_those_Å": 1.18, "Bader_charge_e": -0.65, "Löwdin_charge_e": -0.04, "H–Si": {"length_Å": 1.48, "ICOHP_eV": -6.07, "ICOBI": 0.92}}], "lowest_and_highest_added_atom_over_the_starting_top_Å": [0.27, 2.1], "mean_distance_to_the_nearest_like_added_atom_Å": {"Br": 3.83, "H": 3.85}, "the_surface's_atoms": [{"atoms": "3 Si, bonded to 1 Br of the added atoms", "rise_Å": -0.17, "Bader_charge_e": [0.03, 0.46], "change_of_Löwdin_charge_e": 0.3, "back_bonds_an_atom": {"before": 3.7, "kept": 3.0, "broken": 0.7}, "kept_back_bonds": {"to": "Si", "length_Å": [2.383, 2.345], "ICOHP_eV": [-5.18, -5.56], "ICOBI": [0.904, 0.909]}}, {"atoms": "3 Si, bonded to 2 Br and 1 H of the added atoms", "rise_Å": 1.28, "Bader_charge_e": [0.13, 1.95], "change_of_Löwdin_charge_e": 0.5, "back_bonds_an_atom": {"before": 4.0, "kept": 1.0, "broken": 3.0}, "kept_back_bonds": {"to": "Si", "length_Å": [2.471, 2.386], "ICOHP_eV": [-4.28, -5.32], "ICOBI": [0.852, 0.882]}}, {"atoms": "6 Si, bonded to 1 H of the added atoms", "rise_Å": -0.12, "Bader_charge_e": [0.03, 0.76], "change_of_Löwdin_charge_e": 0.16, "back_bonds_an_atom": {"before": 3.7, "kept": 3.0, "broken": 0.7}, "kept_back_bonds": {"to": "Si", "length_Å": [2.383, 2.345], "ICOHP_eV": [-5.18, -5.55], "ICOBI": [0.904, 0.933]}}], "broken_back_bonds_in_the_cell": 9}, "levels_eV": {"about": "The edges are the highest filled and lowest empty levels on the mesh, from the vacuum over the top face. The whole slab's are often states of its untreated back, so the upper half's take only levels with a third or more of their weight above about the starting slab's middle, and can jump by 1 eV or more as a level crosses that share. They are a thin slab's, which may be surface states, and aren't the bulk's ionisation energy or electron affinity.", "edges": {"r²SCAN+rVV10": {"before": {"whole_slab": [-5.07, -4.35], "upper_half": [-5.07, -4.35]}, "after": {"whole_slab": [-5.6, -4.33], "upper_half": [-5.6, -4.33]}}, "HSE06": {"before": {"whole_slab": [-5.21, -4.15], "upper_half": [-5.21, -4.15]}, "after": {"whole_slab": [-5.87, -4.19], "upper_half": [-5.87, -4.19]}}}, "rise_of_the_vacuum_level_over_the_held_atoms'_potential": {"r²SCAN+rVV10": 0.43, "RPBE": 0.43, "rev-vdW-DF2": 0.45, "HSE06": 0.55}}, "other_structures": {"others_that_r²SCAN+rVV10_relaxed_to_within_0.01_to_0.2_eV_a_cell": 8}, "structure": {"about": "Relaxed in r²SCAN+rVV10, in Cartesian Å, and without its 60 deepest atoms.", "cell": [[13.315, 0.0, 0.0], [-6.657, 11.531, 0.0], [0.0, 0.0, 29.0]], "added": ["Br 7.84 1.79 13.83", "Br 4.29 3.86 13.83", "Br -5.47 9.48 13.83", "Br 4.29 11.53 13.83", "Br 7.86 5.89 13.83", "Br 1.18 2.06 13.83", "H -3.10 7.69 13.60", "H 1.55 10.37 13.60", "H 1.55 5.01 13.60", "Br -1.24 5.54 12.72", "Br -1.24 9.84 12.72", "Br 2.48 7.69 12.72", "H 5.48 1.82 12.00", "H 5.50 5.89 12.00", "H 12.13 2.03 12.00", "H 2.35 0.01 12.00", "H 5.49 9.50 12.00", "H 9.01 3.84 12.00"], "others": ["Si 8.87 7.69 13.01", "Si 8.88 0.01 13.01", "Si 2.22 3.84 13.01", "Si 8.86 7.69 10.62", "Si 2.23 3.83 10.62", "Si 8.89 0.02 10.62", "Si 5.54 1.90 10.52", "Si 5.54 5.79 10.52", "Si -1.12 1.95 10.52", "Si 2.25 0.00 10.52", "Si 5.54 9.59 10.52", "Si 8.90 3.85 10.52", "Si -1.12 5.74 10.48", "Si -1.12 9.64 10.48", "Si 2.25 7.69 10.48", "Si 1.12 5.75 9.80", "Si 1.12 9.63 9.80", "Si -2.24 7.69 9.80", "Si 1.11 1.93 9.80", "Si 4.44 3.85 9.80", "Si 7.77 1.92 9.80", "Si -5.54 9.61 9.80", "Si 7.77 5.77 9.80", "Si 11.09 0.00 9.80", "Si 4.43 0.02 9.69", "Si 11.09 3.83 9.69", "Si 4.46 7.69 9.69"]}, "run_times": ["r²SCAN+rVV10 relaxation of the starting surface in our DFT code, with other functionals' single points (87 atoms): 509 s on 16 vCPUs (AMD EPYC).", "r²SCAN+rVV10 relaxations of a gas in our DFT code, with other functionals' single points, 5 runs (1 to 5 atoms): 101 to 470 s each on 8 vCPUs (AMD EPYC, Intel Xeon).", "r²SCAN+rVV10 relaxations with the treatment undone, in our DFT code (87 atoms): 156 s on 16 vCPUs (Intel Xeon 6975P-C).", "r²SCAN+rVV10 relaxations of the surfaces that products leave behind, in our DFT code, with other functionals' single points, 2 runs (86 to 100 atoms): 1,273 to 8,692 s each on 16 vCPUs (AMD EPYC, Intel Xeon).", "HSE06 single points in our DFT code, from r²SCAN+rVV10's states, 2 runs (87 to 105 atoms): 68 to 124 s each on one H100.", "basin hopping on the learned potentials PET-MAD-XS and PET-MAD-S (1.6), 3 runs (105 atoms): 2,516 to 3,350 s each on 16 vCPUs (AMD EPYC, Intel Xeon).", "random changes to structures, with no calculation: 7 s on 4 vCPUs (AMD EPYC).", "relaxations with a learned potential, and not DFT, 2 runs (105 atoms): 2 to 10 s each on one shared H100.", "r²SCAN+rVV10 relaxations of a coverage's candidates in our DFT code, with other functionals' single points (105 atoms): 3,808 s on 16 vCPUs (AMD EPYC 9755).", "a look for atoms to remove, on the learned potential PET-MAD-S (1.6): 88 s on 16 vCPUs (AMD EPYC 9755)."]}